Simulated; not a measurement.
{"formula": "TiCoAs", "space_group": "F-43m", "property": "elastic stiffness", "method": {"name": "r²SCAN, from the stresses under strains of about 1% with the atoms relaxed, at 0 K", "program": "dft", "known_error": "In our tests of r²SCAN on semiconductors and insulators without moments, the bulk modulus was typically 6% from the measured one (167 crystals), and the shear modulus 4%, mostly too high (57)."}, "notes": ["The constants are the independent ones, in Voigt's notation.", "The first three moduli are a polycrystal's, as Hill's means of Reuss's and Voigt's bounds, and they give the sound speeds and the Debye temperature. The hydrostatic bulk modulus is a single crystal's, in the limit of zero pressure. The minimum conductivity is Cahill's estimate of what vibrations alone would carry in the same solid fully disordered, at high temperature, and isn't the crystal's.", "An elastically stable crystal can still have unstable vibrations.", "The remaining notes are on the crystal's structure and ground state.", "The gap in r²SCAN is typically 20 to 30% too narrow, by our tests."], "values": {"bulk_modulus_GPa": 177, "shear_modulus_GPa": 100, "young_modulus_GPa": 253, "poisson_ratio": 0.26, "elastically_stable": true, "elastic_constants_GPa": {"C11": 306, "C12": 113, "C44": 103}, "density_g_per_cm3": 7.0, "hydrostatic_bulk_modulus_GPa": 177, "bulk_modulus_bounds_GPa": [177, 177], "shear_modulus_bounds_GPa": [100, 100], "universal_anisotropy_index": 0.01, "bulk_over_shear_modulus": 1.77, "young_moduli_along_x_y_z_GPa": [245, 245, 245], "linear_compressibilities_along_x_y_z_per_TPa": [1.88, 1.88, 1.88], "longitudinal_sound_speed_km_per_s": 6.66, "transverse_sound_speed_km_per_s": 3.78, "mean_sound_speed_km_per_s": 4.2, "debye_temperature_K": 515, "minimum_lattice_thermal_conductivity_W_per_m_K": 1.3}, "structure": {"cell": {"a": 5.566}, "sites": [["Ti", "4a", 0, 0, 0], ["Co", "4c", 0.25, 0.25, 0.25], ["As", "4b", 0.5, 0.5, 0.5]], "relaxed_in": "r²SCAN", "starting_structure": "a calculated one from the Open Quantum Materials Database"}, "ground_state": {"method": "r²SCAN", "program": "dft", "energy_above_hull_meV_per_atom": 0, "magnetic_order": "none"}, "run_times": {"this_property": ["r²SCAN relaxation in a fixed cell for the elastic constants, 2 runs (3 atoms, 432 k-points, 3 steps): 10 to 18 s each on 4 vCPUs (AMD EPYC)."]}}